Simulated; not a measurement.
{"series": "Responses to fields and strains: GaN with n In on cation sites, in a cell of 48 formula units, as a film at +3% strain", "what_changes": "the number n", "about": "These values are gathered from the members' own records, and the series may have further members that aren't given here. A pair of members is compared in the methods that have both. The methods disagree on it if two put it in opposite orders, each by more than any stated margin, and it's otherwise too close to tell if one is within that margin. Signs are counted likewise. A percentage is null where the mean size is within the margin. Agreement between methods doesn't show that they're right.", "quantities": [{"quantity": "the wurtzite phase's static permittivity along c", "methods_and_checks": ["DFT, for one domain at 0 K, from structures that the learned potential PET-MAD proposed. Each functional has its own relaxations. Against measurements, the static permittivity of stress-free cells in r²SCAN+rVV10 had errors of +0 to +1% (2 values) in GaN."], "members": [{"member": "n = 0 (Ga48N48)", "r²SCAN+rVV10": 10.91, "r²SCAN": 10.96, "PBEsol": 11.63, "LDA": 11.11}, {"member": "n = 4 (Ga44In4N48)", "r²SCAN+rVV10": 11.3, "r²SCAN": 11.36, "PBEsol": 12.1, "LDA": 11.53}, {"member": "n = 8 (Ga40In8N48)", "r²SCAN+rVV10": 11.7, "r²SCAN": 11.77, "PBEsol": 12.58, "LDA": 11.96}, {"member": "n = 16 (Ga32In16N48)", "r²SCAN+rVV10": 12.51, "r²SCAN": 12.58, "PBEsol": 13.66, "LDA": 12.88}], "agreement": {"margin": 0.05, "all methods": {"on_each_member's_sign": {"agree": 4, "disagree": 0}, "on_each_pair's_order": {"agree": 6, "disagree": 0}}, "r²SCAN against r²SCAN+rVV10": {"on_each_member's_sign": {"agree": 4, "disagree": 0}, "on_each_pair's_order": {"agree": 6, "disagree": 0}, "mean_difference": 0.0625, "mean_absolute_difference_as_percent_of_the_mean_size": 0.5, "mean_absolute_difference_in_changes_between_members_as_percent_of_their_mean_size": 1.3}, "PBEsol against r²SCAN+rVV10": {"on_each_member's_sign": {"agree": 4, "disagree": 0}, "on_each_pair's_order": {"agree": 6, "disagree": 0}, "mean_difference": 0.888, "mean_absolute_difference_as_percent_of_the_mean_size": 7.6, "mean_absolute_difference_in_changes_between_members_as_percent_of_their_mean_size": 26.3}, "LDA against r²SCAN+rVV10": {"on_each_member's_sign": {"agree": 4, "disagree": 0}, "on_each_pair's_order": {"agree": 6, "disagree": 0}, "mean_difference": 0.265, "mean_absolute_difference_as_percent_of_the_mean_size": 2.3, "mean_absolute_difference_in_changes_between_members_as_percent_of_their_mean_size": 10.4}}}, {"quantity": "the wurtzite phase's e33, in C/m²", "methods_and_checks": ["DFT, for one domain at 0 K, from structures that the learned potential PET-MAD proposed. Each functional has its own relaxations. This quantity wasn't checked against measurements in GaN."], "members": [{"member": "n = 0 (Ga48N48)", "r²SCAN+rVV10": 1.14, "r²SCAN": 1.08, "PBEsol": 1.1, "LDA": 1.15}, {"member": "n = 4 (Ga44In4N48)", "r²SCAN+rVV10": 1.22, "r²SCAN": 1.15, "PBEsol": 1.17, "LDA": 1.22}, {"member": "n = 8 (Ga40In8N48)", "r²SCAN+rVV10": 1.3, "r²SCAN": 1.23, "PBEsol": 1.23, "LDA": 1.29}, {"member": "n = 16 (Ga32In16N48)", "r²SCAN+rVV10": 1.43, "r²SCAN": 1.35, "PBEsol": 1.35, "LDA": 1.41}], "agreement": {"margin": 0.015, "all methods": {"on_each_member's_sign": {"agree": 4, "disagree": 0}, "on_each_pair's_order": {"agree": 6, "disagree": 0}}, "r²SCAN against r²SCAN+rVV10": {"on_each_member's_sign": {"agree": 4, "disagree": 0}, "on_each_pair's_order": {"agree": 6, "disagree": 0}, "mean_difference": -0.07, "mean_absolute_difference_as_percent_of_the_mean_size": 5.5, "mean_absolute_difference_in_changes_between_members_as_percent_of_their_mean_size": 6.3}, "PBEsol against r²SCAN+rVV10": {"on_each_member's_sign": {"agree": 4, "disagree": 0}, "on_each_pair's_order": {"agree": 6, "disagree": 0}, "mean_difference": -0.06, "mean_absolute_difference_as_percent_of_the_mean_size": 4.7, "mean_absolute_difference_in_changes_between_members_as_percent_of_their_mean_size": 14.7}, "LDA against r²SCAN+rVV10": {"on_each_member's_sign": {"agree": 4, "disagree": 0}, "on_each_pair's_order": {"agree": 6, "disagree": 0}, "mean_difference": -0.005, "mean_absolute_difference_as_percent_of_the_mean_size": 0.8, "mean_absolute_difference_in_changes_between_members_as_percent_of_their_mean_size": 10.5}}}, {"quantity": "the wurtzite phase's d33 with its plane clamped, in pm/V", "methods_and_checks": ["DFT, for one domain at 0 K, from structures that the learned potential PET-MAD proposed. Each functional has its own relaxations. This quantity wasn't checked against measurements in GaN."], "members": [{"member": "n = 0 (Ga48N48)", "r²SCAN+rVV10": 3.33, "r²SCAN": 3.19, "PBEsol": 3.39, "LDA": 3.33}, {"member": "n = 4 (Ga44In4N48)", "r²SCAN+rVV10": 3.79, "r²SCAN": 3.62, "PBEsol": 3.82, "LDA": 3.74}, {"member": "n = 8 (Ga40In8N48)", "r²SCAN+rVV10": 4.26, "r²SCAN": 4.07, "PBEsol": 4.26, "LDA": 4.17}, {"member": "n = 16 (Ga32In16N48)", "r²SCAN+rVV10": 5.27, "r²SCAN": 5.04, "PBEsol": 5.21, "LDA": 5.07}], "agreement": {"margin": 0.05, "all methods": {"on_each_member's_sign": {"agree": 4, "disagree": 0}, "on_each_pair's_order": {"agree": 6, "disagree": 0}}, "r²SCAN against r²SCAN+rVV10": {"on_each_member's_sign": {"agree": 4, "disagree": 0}, "on_each_pair's_order": {"agree": 6, "disagree": 0}, "mean_difference": -0.182, "mean_absolute_difference_as_percent_of_the_mean_size": 4.4, "mean_absolute_difference_in_changes_between_members_as_percent_of_their_mean_size": 4.6}, "PBEsol against r²SCAN+rVV10": {"on_each_member's_sign": {"agree": 4, "disagree": 0}, "on_each_pair's_order": {"agree": 6, "disagree": 0}, "mean_difference": 0.0075, "mean_absolute_difference_as_percent_of_the_mean_size": 0.9, "mean_absolute_difference_in_changes_between_members_as_percent_of_their_mean_size": 6.2}, "LDA against r²SCAN+rVV10": {"on_each_member's_sign": {"agree": 4, "disagree": 0}, "on_each_pair's_order": {"agree": 6, "disagree": 0}, "mean_difference": -0.085, "mean_absolute_difference_as_percent_of_the_mean_size": 2.0, "mean_absolute_difference_in_changes_between_members_as_percent_of_their_mean_size": 10.2}}}, {"quantity": "the wurtzite phase's thickness coupling kt², in %", "methods_and_checks": ["DFT, for one domain at 0 K, from structures that the learned potential PET-MAD proposed. Each functional has its own relaxations. This quantity wasn't checked against measurements in GaN."], "members": [{"member": "n = 0 (Ga48N48)", "r²SCAN+rVV10": 3.8, "r²SCAN": 3.4, "PBEsol": 3.5, "LDA": 3.8}, {"member": "n = 4 (Ga44In4N48)", "r²SCAN+rVV10": 4.4, "r²SCAN": 4.0, "PBEsol": 4.0, "LDA": 4.3}, {"member": "n = 8 (Ga40In8N48)", "r²SCAN+rVV10": 5.1, "r²SCAN": 4.6, "PBEsol": 4.5, "LDA": 4.8}, {"member": "n = 16 (Ga32In16N48)", "r²SCAN+rVV10": 6.4, "r²SCAN": 5.8, "PBEsol": 5.5, "LDA": 5.9}], "agreement": {"margin": 0.15, "all methods": {"on_each_member's_sign": {"agree": 4, "disagree": 0}, "on_each_pair's_order": {"agree": 6, "disagree": 0}}, "r²SCAN against r²SCAN+rVV10": {"on_each_member's_sign": {"agree": 4, "disagree": 0}, "on_each_pair's_order": {"agree": 6, "disagree": 0}, "mean_difference": -0.475, "mean_absolute_difference_as_percent_of_the_mean_size": 9.6, "mean_absolute_difference_in_changes_between_members_as_percent_of_their_mean_size": 8.2}, "PBEsol against r²SCAN+rVV10": {"on_each_member's_sign": {"agree": 4, "disagree": 0}, "on_each_pair's_order": {"agree": 6, "disagree": 0}, "mean_difference": -0.55, "mean_absolute_difference_as_percent_of_the_mean_size": 11.2, "mean_absolute_difference_in_changes_between_members_as_percent_of_their_mean_size": 23.5}, "LDA against r²SCAN+rVV10": {"on_each_member's_sign": {"agree": 4, "disagree": 0}, "on_each_pair's_order": {"agree": 6, "disagree": 0}, "mean_difference": -0.225, "mean_absolute_difference_as_percent_of_the_mean_size": 4.6, "mean_absolute_difference_in_changes_between_members_as_percent_of_their_mean_size": 20.0}}}, {"quantity": "the wurtzite phase's C33, in GPa", "methods_and_checks": ["DFT, for one domain at 0 K, from structures that the learned potential PET-MAD proposed. Each functional has its own relaxations. Against measurements, the stiffness of stress-free cells in r²SCAN+rVV10 had errors of −2 to +5% (5 values) in GaN."], "members": [{"member": "n = 0 (Ga48N48)", "r²SCAN+rVV10": 343.0, "r²SCAN": 340.0, "PBEsol": 324.0, "LDA": 347.0}, {"member": "n = 4 (Ga44In4N48)", "r²SCAN+rVV10": 322.0, "r²SCAN": 319.0, "PBEsol": 305.0, "LDA": 327.0}, {"member": "n = 8 (Ga40In8N48)", "r²SCAN+rVV10": 304.0, "r²SCAN": 301.0, "PBEsol": 289.0, "LDA": 309.0}, {"member": "n = 16 (Ga32In16N48)", "r²SCAN+rVV10": 271.0, "r²SCAN": 269.0, "PBEsol": 259.0, "LDA": 277.0}], "agreement": {"margin": 1.5, "all methods": {"on_each_member's_sign": {"agree": 4, "disagree": 0}, "on_each_pair's_order": {"agree": 6, "disagree": 0}}, "r²SCAN against r²SCAN+rVV10": {"on_each_member's_sign": {"agree": 4, "disagree": 0}, "on_each_pair's_order": {"agree": 6, "disagree": 0}, "mean_difference": -2.75, "mean_absolute_difference_as_percent_of_the_mean_size": 0.9, "mean_absolute_difference_in_changes_between_members_as_percent_of_their_mean_size": 1.3}, "PBEsol against r²SCAN+rVV10": {"on_each_member's_sign": {"agree": 4, "disagree": 0}, "on_each_pair's_order": {"agree": 6, "disagree": 0}, "mean_difference": -15.8, "mean_absolute_difference_as_percent_of_the_mean_size": 5.1, "mean_absolute_difference_in_changes_between_members_as_percent_of_their_mean_size": 9.8}, "LDA against r²SCAN+rVV10": {"on_each_member's_sign": {"agree": 4, "disagree": 0}, "on_each_pair's_order": {"agree": 6, "disagree": 0}, "mean_difference": 5.0, "mean_absolute_difference_as_percent_of_the_mean_size": 1.6, "mean_absolute_difference_in_changes_between_members_as_percent_of_their_mean_size": 2.6}}}]}